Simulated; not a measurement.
{"formula": "AgWCl6", "space_group": "P-1", "property": "electric field gradients and quadrupole couplings", "method": {"name": "r²SCAN+U+rVV10 (U = 3 eV on W)", "program": "dft", "known_error": "In our tests on 74 crystals, none a known magnet or with a U, 83 quadrupole couplings lay typically 10% from the measured ones, but small ones can be far off, and in four salts with nearly degenerate d orbitals Fe's Mössbauer splittings were mostly 1.6 to 3 times too large."}, "notes": ["The gradients are for atoms at rest. Vzz is the tensor's principal value of largest size. A coupling is the size of eQVzz/h, for the isotope's tabulated quadrupole moment Q (Stone, IAEA, INDC(NDS)-0833, 2021). A site's number counts its element's sites in the structure's order.", "Spin–orbit coupling is left out, which can move the gradients at and beside W. In our tests it moved some heavy elements' by next to nothing, and Bi's in Bi₂Se₃ by over half.", "We haven't compared a gradient at W with measurement, so the known error doesn't cover it.", "The gradients are those of the magnetic state, whose order, uneven filling of the orbitals or slight distortion can give a site a gradient or an asymmetry that the structure's symmetry forbids. Where it makes a site's atoms differ, the largest is given. An NQR line leaves out the hyperfine field of that order, which would split it.", "The remaining notes are on the crystal's structure and ground state.", "The magnetic orders were compared without spin–orbit coupling, which is strong on W, and can change which is lowest.", "r²SCAN+U+rVV10 can choose the wrong magnetic order, or give one to a crystal that really has none.", "A U can give moments to a compound with one d electron that really has none, as it does the metal SrVO₃, and VO₂, whose ions really pair.", "With a U, an order of the d orbitals can distort a crystal far more than it really does."], "caution": "Some of these results are doubtful; see the notes after them.", "values": {"sites": {"Ag": {"Vzz_1e21_V_per_m2": -3.02, "asymmetry": 0.82}, "W": {"Vzz_1e21_V_per_m2": 26.3, "asymmetry": 0.26}, "Cl1": {"Vzz_1e21_V_per_m2": 12.9, "asymmetry": 0.3, "Vzz_axis": "towards a neighbouring W", "isotope": "35Cl", "quadrupole_coupling_size_MHz": 25.5, "highest_NQR_line_MHz": 12.9}, "Cl2": {"Vzz_1e21_V_per_m2": 13.8, "asymmetry": 0.34, "Vzz_axis": "towards a neighbouring W", "isotope": "35Cl", "quadrupole_coupling_size_MHz": 27.2, "highest_NQR_line_MHz": 13.9}, "Cl3": {"Vzz_1e21_V_per_m2": 12.1, "asymmetry": 0.42, "Vzz_axis": "towards a neighbouring W", "isotope": "35Cl", "quadrupole_coupling_size_MHz": 23.9, "highest_NQR_line_MHz": 12.3}}}, "structure": {"cell": {"a": 6.137, "b": 6.191, "c": 6.717, "alpha": 62.63, "beta": 63.48, "gamma": 60.4}, "sites": [["Ag", "1a", 0, 0, 0], ["W", "1h", 0.5, 0.5, 0.5], ["Cl", "2i", 0.1013, 0.4452, 0.7355], ["Cl", "2i", 0.2771, 0.9028, 0.2618], ["Cl", "2i", 0.4467, 0.7171, 0.7332]], "relaxed_in": "r²SCAN+U+rVV10 (U = 3 eV on W)", "starting_structure": "a calculated one from the Alexandria database"}, "ground_state": {"method": "r²SCAN+U+rVV10", "program": "dft", "energy_above_hull_meV_per_atom": 6, "magnetic_order": "ferromagnetic", "kind_of_order_is_decided_in_this_method": false}, "notes_on_the_results": {"notes": ["By Löwdin's projections, Cl1's p orbital along the axis of Vzz holds 1.66 electrons, and the two across it 1.85 each on average; Cl2's p orbital along the axis of Vzz holds 1.65 electrons, and the two across it 1.87 each on average; Cl3's p orbital along the axis of Vzz holds 1.66 electrons, and the two across it 1.84 each on average. These counts move charge from anions to cations, so they compare only between sites with like neighbours, and to about 0.03 electron. In our tests such counts followed large changes of a gradient, but not always those of about 10%.", "Where the asymmetry is near 1, Vzz's sign and axis say little.", "The remaining notes are on the crystal's structure and ground state.", "The crystal's relaxation began in space group R-3 with 8 atoms in the primitive cell, and didn't keep that symmetry.", "The magnetic order is undecided, since the lowest states are too close to rank with confidence.", "The gap depends on the order: in r²SCAN+U+rVV10 and on the same k-points, another state, with opposed spins and no net moment, has a gap that is 0.50 eV wider.", "The electrons with a U may settle in several states, and this is the lowest that a search found in this cell.", "The gap in r²SCAN+U+rVV10 may be too narrow, but a U on Mo or W can also open a gap in a crystal that is really a metal."]}, "run_times": {"this_property": ["r²SCAN+U+rVV10 single point with electric field gradients (8 atoms, 256 k-points, spin-polarised): 28 s on 16 vCPUs (Intel Xeon).", "r²SCAN+U+rVV10 single point (8 atoms, 256 k-points, spin-polarised): 42 s on 16 vCPUs (Intel Xeon).", "Together these used 19 vCPU-minutes."]}}